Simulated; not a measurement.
{"formula": "Fe4Pd5Cu", "space_group": "P4/mmm", "property": "magnetocrystalline anisotropy and orbital moments", "method": {"name": "r²SCAN with spin–orbit coupling, in the projected form, by second variation, summed by tetrahedra", "program": "dft", "known_error": "On 20 ferromagnetic metals in our tests, given their measured structures and orders, it had the measured easy direction for 16 and the anisotropy constant within a factor of two for 10, but another order can reverse its sign. r²SCAN has no unique form for spins that can tilt. On 60 random magnets with small cells, in the DFT code but with smearing, older PAW data and coarser k-meshes, the spin–orbit part in its multicollinear form, which we trust less, differed from the projected form's by a median of 21%, and had the other sign for 6. In the projected form, second variation came within 10% of self-consistent runs for 56 of the 58 of those that had both."}, "notes": ["The anisotropy field is 2K/M, the magnetic hardness is √(K/μ₀M²), and the bound on the energy product is for a coercivity as large as that field.", "The anisotropy is for 0 K, and includes the dipolar energy. We haven't tested the orbital moments against measurements.", "An element's sites are numbered as they come in the structure.", "The remaining notes are on the crystal's structure and ground state.", "r²SCAN puts the magnetic metals Cr, Fe and Co too low in energy beside many of their compounds, so one that has been made can seem unstable, most of all where that element is among its competing phases.", "r²SCAN can give a metal moments that are too large, or that the real one lacks, and can choose the wrong order."], "values": {"anisotropy_constant_MJ_per_m3": 0.25, "anisotropy_energy_meV_per_magnetic_atom": 0.053, "easy_axis": "c", "direction_is_clear_of_the_k_point_error": true, "anisotropy_field_T": 0.51, "magnetic_hardness_parameter": 0.46, "bound_on_the_energy_product_kJ_per_m3": 288, "spin_magnetisation_T": 1.22, "orbital_moments_μB": {"spins along c": {"Fe1": 0.066, "Fe2": 0.064, "Pd1": 0.032, "Pd2": 0.033, "Pd3": 0.022}, "spins along a": {"Fe1": 0.057, "Fe2": 0.054, "Pd1": 0.035, "Pd2": 0.034, "Pd3": 0.027}}}, "structure": {"cell": {"a": 2.726, "c": 18.346}, "sites": [["Fe", "2g", 0, 0, 0.1011], ["Fe", "2g", 0, 0, 0.3033], ["Pd", "1c", 0.5, 0.5, 0], ["Pd", "2h", 0.5, 0.5, 0.2021], ["Pd", "2h", 0.5, 0.5, 0.4019], ["Cu", "1b", 0, 0, 0.5]], "relaxed_in": "r²SCAN", "starting_structure": "a calculated one from the Alexandria database"}, "ground_state": {"method": "r²SCAN", "program": "dft", "energy_above_hull_meV_per_atom": 20, "magnetic_order": "ferromagnetic"}, "notes_on_the_results": {"notes": ["Spin–orbit coupling is added to the collinear state by second variation. In r²SCAN the spin moments within atomic spheres are Fe1 3.28, Fe2 3.30, Pd1 0.38, Pd2 0.38, Pd3 0.26 μB. The magnetic atoms are taken to be those of Fe1 and Fe2.", "The easy axis is c. Spins at right angles to it, along a, cost 0.053 meV per magnetic atom more, so K = 0.248 MJ/m³, to within about 0.015 from the k-points and how they are summed.", "In meV per magnetic atom, the energy along a less that along c is made of +0.118 from spin–orbit coupling in second variation with smearing, +0.004 from removing the smearing and −0.070 from the dipolar fields between the atoms (without a sample's shape). Half the change in each element's spin–orbit energy is Fe +0.065, Pd +0.037, Cu +0.009. That splits what two elements cause together equally between them, and would add up to the first part if second order were exact.", "Orbital moments are means over a site's atoms, projected on orthogonalised (Löwdin) atomic orbitals, in second variation, and positive where parallel to the atom's spin.", "The dipolar part is summed over the spin density of the run without spin–orbit coupling. It leaves out each atom's field on itself, taking an atom to be all the points that lie nearest to it. With touching spheres as the atoms, it would be −0.068 meV per magnetic atom, in place of −0.070.", "In its projected form, r²SCAN sees the spin density only along the direction that is being tested, so a tilt of the spins away from that direction has no exchange field.", "The finest k-mesh has 2,592 points. The directions' energies are summed on it by tetrahedra, which have no smearing but converge more slowly with the k-mesh. The density, the spin and orbital moments and the elements' shares have a Gaussian smearing of 0.1 eV. The PAW data and the cutoff, of 561 eV, are the defaults of the DFT code."]}, "run_times": {"this_property": ["r²SCAN single point (10 atoms, 324 k-points, spin-polarised): 36 s on 4 vCPUs (Intel Xeon).", "NumPy and SciPy, dipolar sum over the spin density: 6 s on 4 vCPUs (Intel Xeon).", "r²SCAN single point with force-theorem magnetic anisotropy, continued from the converged state, 2 runs (10 atoms, 324 k-points, spin-polarised): 1.8 min and 4.9 min (2,592-point k-mesh for the non-self-consistent bands) on 4 vCPUs (Intel Xeon).", "Together these used 30 vCPU-minutes."]}}